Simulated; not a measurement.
{"formula": "CuPd5Te8", "space_group": "F-43m", "property": "optical response and colour of a metal", "method": {"name": "r²SCAN+rVV10", "program": "dft", "known_error": "In our tests on 21 metals, its reflectance near 633 nm missed the measured one by 4 percentage points in the median, but by 19 to 28 in copper, TiN and AuAl₂, and in an earlier test by 38 in VN."}, "notes": ["The spectrum is that of independent particles, without local fields or spin–orbit coupling. The free electrons' damping isn't calculated, but taken as 0.1 eV. The transitions between bands are smeared by 0.1 eV, and their lifetimes, which would smooth peaks and dips, are left out.", "A reflectance is a flat surface's at normal incidence, and the colour is that of its mirror reflection in daylight. They and ε are means over polarisations. The film is free-standing and has that mean ε, and the sunlight is AM1.5G. The sphere is far smaller than the wavelength, and a value for a range is a mean over photon energy. The dip is the lowest clear local minimum from 390 to 750 nm, and its place is only rough.", "The lowest plasmon is taken as the first energy at which ε₁ rises through zero with an ε₂ under 2, or under 5 if that zero is sharp. The strongest peak of energy loss can lie far higher. Over 8 eV ε₁ often grazes zero, so the plasmon can be many eV wide, and another zero could have counted. Its energy hasn't been tested against measurement."], "structure": {"cell": {"a": 11.161}, "sites": [["Cu", "4a", 0, 0, 0], ["Pd", "4c", 0.25, 0.25, 0.25], ["Pd", "16e", 0.6253, 0.6253, 0.6253], ["Te", "16e", 0.3847, 0.3847, 0.3847], ["Te", "16e", 0.868, 0.868, 0.868]], "relaxed_in": "r²SCAN+rVV10", "starting_structure": "a calculated one from the Alexandria database"}, "values": {"unscreened_plasma_energy_of_free_electrons_eV": 3.25, "lowest_plasmon_eV": 16.8, "interband_onset_eV": null, "reflectance_percent": {"450 nm": 61, "550 nm": 63, "633 nm": 55, "650 nm": 56}, "permittivity_at_633_nm": {"ε1": -3.2, "ε2": 17}, "dip_in_reflectance": {"wavelength_nm": 610, "reflectance_percent": 54}, "interband_ε2": {"0.5 eV": 92, "0.75 eV": 47, "1 eV": 25, "1.25 eV": 28, "1.5 eV": 25, "2 eV": 17, "3 eV": 6.0, "5 eV": 5.8}, "plasmonic_quality_−ε1/ε2_at_633_nm": 0.18, "colour_CIELAB": {"L*": 82, "a*": -7, "b*": -1, "C*": 7}, "sunlight_absorbed_by_an_opaque_piece_percent": 38, "daylight_through_a_10_nm_film_percent": 24, "absorption_of_a_small_sphere_in_water_um2_per_um3": {"400 to 700 nm": 23, "700 to 1350 nm": 5.9}, "mean_interband_ε2_from_800_to_2500_nm": 40}, "ground_state": {"method": "r²SCAN+rVV10", "program": "dft", "energy_above_hull_meV_per_atom": 47, "magnetic_order": "none"}, "notes_on_the_results": {"notes": ["The mean ε₁ first rises through zero at 3.88 eV, but with an ε₂ of 3.4 that is too damped to count as a plasmon. With such a loss a zero counts only if its width is under a fifth of its energy, and this one's width is 1.23 eV. The lowest zero that is sharp, or has little loss, is the plasmon at 16.80 eV.", "Up to 8 eV, the mean ε₂ of the transitions between bands has a local peak of 6.9 at 5.2 eV. It is already over 1 at 0.3 eV, the lowest energy that is looked at, so no onset is given. A clear window, in which it stays under 1 just above the plasmon, is looked for only where the plasmon lies under 5 eV.", "Between 0.5 and 5 eV, a small sphere of it in water absorbs with its most prominent peak at 3.42 eV, where its cross-section for each volume is 82 μm² per μm³ and ε is −2.3 + 4.1i. The sphere's plasmon needs ε₁ near −3.5 and a small ε₂."]}, "run_times": {"this_property": ["r²SCAN+rVV10 single point with independent-particle optics (14 atoms, 6×6×6 k-mesh, 242 bands, k·p interpolation between the k-points): 1.7 min on 4 vCPUs (AMD EPYC)."]}}